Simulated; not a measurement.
{"subject": "A step of wet etching: the Ge–O bond of Ge(OH)₃–OSi(OH)₃, attacked in water by H₃PO₄, with 3 further water molecules", "context": "The cluster is a free molecule that stands for one site of SiGe's oxide, with no lattice to hold it. The etchant is met in hot phosphoric acid. Clusters and etchants are crossed systematically, so this needn't be a workable etch, and one step's rate isn't a film's etch rate.", "cluster_smiles": "O[Si](O)(O)[O:2][Ge:1]([OH])([OH])[OH]", "etchant_smiles": "[OH:3]P(O)(O)=O", "numbered_atoms": "1 is the centre, 2 leaves it, and 3 or an atom like it attacks. Protons on N, O, S and halogens are free to move, so the names are of the starting forms.", "total_charge": 0, "method": {"search": "A learned potential (OrbMol-v2), with a correction for the solvent that we fitted to DFT, searched at random for the complexes, intermediates and saddles, with protons passing directly or by way of the other molecules. It kept only paths on which the named etchant breaks the named bond, though a water may bind the centre too, and which leave the cluster's other bonds whole. So an attack by another of the molecules, on another bond or on a capping group may be faster. Most of that search ran on a quicker network that we taught to copy the potential, which then refined the lowest. All structures are closed shells, so no path by way of radicals, or of the solid's own electrons and holes, was searched.", "structures_and_vibrations": "B3LYP-D4 in PySCF, in a C-PCM continuum of water with SMD's radii (but at least 2 Å for metals), then converged the lowest candidates, followed each saddle downhill to both its ends by relaxations in short steps, and gave the vibrations, by differences of its forces. Its basis is def2-SVP on H to F, and def2-TZVP on heavier atoms without the main groups' f functions, with diffuse functions on N, chalcogens and halogens. Every structure, vibration and energy here is from DFT or beyond. ", "energies": "Final energies are single points by PySCF, in the def2-TZVPD basis with density fitting, in SMD's continuum of water at 25 °C, with SMD18's radii for Br and I and at least 2 Å for each metal. Elements past Kr have def2's scalar-relativistic core potentials, and there is no other relativity, no spin–orbit coupling and no counterpoise correction. The second continuum is C-PCM, with 1.2 times the van der Waals radii (1.32 Å for H, and at least 2.4 Å for metals) and no surface tensions. The values in a vacuum are on the same structures. There most ions with two or more negative charges don't bind their last electrons, which only the basis holds in. CCSD(T) is a composite estimate of its basis limit in a vacuum, with ωB97M-V's solvation energy added: Hartree–Fock in quadruple zeta, MP2's correlation extrapolated from triple and quadruple zeta (both by PySCF), and Psi4's DLPNO-CCSD(T) less its local MP2 in triple zeta, with its normal cut-offs, but for a tight one on pairs and looser ones on triples. The bases are jun-cc-pV(n+d)Z for H, B to F and Al to Cl, cc-pwCVnZ for the d block, and aug-cc-pwCVnZ less its highest diffuse shell for the heavier p block, with core potentials from Cu on. The d block's outer cores and the heavier p block's d shells are correlated, and other cores are frozen. On 14 small reactions of ours, the local approximation was 0.014 eV (0.6% of their mean size) from canonical CCSD(T) on average, and at most 0.04 eV (3%), and bound every complex a little too weakly.", "charges_and_bond_orders": "Charges, Wiberg's bond orders (both in intrinsic atomic orbitals) and frontier levels are ωB97M-V's in SMD. Atoms are numbered by their lines in that point's own structure, and angles are in degrees.", "free_energies": "A free energy adds to each method's energy the zero-point and thermal terms of a rigid rotor and harmonic oscillator, with Grimme's free-rotor entropy for soft modes, at 1 mol/L. Each state is the lowest arrangement that was found for it, with no symmetry number or entropy of conformers, so values are for one bond. Changes of conformer and of hydrogen bonds, the moves of protons away from an intermediate's centre or within the reactants' and products' complexes, and a metal's uptake of water are all taken to be fast.", "barriers_and_rates": "The barrier is the largest rise in free energy along the path, from the separate reactants, their complex, or any intermediate that is reached before that rise's top. B3LYP-D4, with estimated thermal terms, judges which minima off the path are so reached. But where such a minimum seemed deep enough to raise the barrier, and its way in lay within about 30 kJ/mol of that top, ωB97M-V at 25 °C settles it for all methods. Every method's barrier is along the path that is lowest by ωB97M-V, which needn't be its own lowest. Rates are Eyring's, with no tunnelling or recrossing. The continuum is that of pure water at 25 °C at every temperature, which is a rough stand-in for a hot or concentrated bath, and its own entropy is counted in the energy. Bringing molecules together costs a gas's entropy here, so a barrier from the separate reactants probably grows too fast with temperature, by roughly 15 kJ/mol in 100 K, and these rates give no reliable activation energy."}, "known_errors": "These calculations missed their check against measurements, in every method. On 31 measured rates of molecules in water, ωB97M-V's barriers are 13 kJ/mol (17%) off on average, which is over a hundredfold in rate. It orders 49 of 53 clearly different pairs of molecules' rates rightly, but its differences are about as far off as the measured ones are large. Against 19 etch rates of Si, Ge and their compounds, each taken as one site's barrier, it's 27 kJ/mol (30%) off, and orders only 16 of 21 clear pairs rightly, so it doesn't predict selectivities. Its 22 activation energies are 30 kJ/mol (51%) too low on average. No molecule tested an oxidation, fluoride's attack on Si, or any bond of Si or Ge but Si–O, and nothing tested HfO₂, ZrO₂, a low-k film or any III–V compound but AlN. In our own tests, three new searches in place of the one, with an earlier and less thorough way of following them up, moved 102 barriers by 4 kJ/mol (6%) on average, 13 of them by over 10, and by at most 26. Converging and vibrating the structures again in a triple-zeta basis on every atom moved 21 smaller cases' barriers by 1.2 kJ/mol (1.4%) on average, and by at most 4. The forces leave out the grid's response. Adding it, on a finer grid, moved 34 structures' free energies by 0.3 kJ/mol on average (0.4% of a typical barrier), and by at most 3.", "separate_reactants": {"about": "The zero of every level is the cluster alone at 1 mol/L, and the etchant together with its waters at 1 mol/L, each in the continuum.", "cluster": {"centre": "Ge6", "centre's_charge": 1.81, "centre's_neighbours": [{"atoms": "Ge6–O5", "group": "O(Si), which leaves", "length_ang": 1.778, "bond_order": 0.7, "charge": -0.99, "hydrogen_bonds_accepted": 0}, {"atoms": "Ge6–O7", "group": "OH", "length_ang": 1.766, "bond_order": 0.79, "charge": -0.86, "hydrogen_bonds_accepted": 0, "angle_from_the_leaving_atom": 111}, {"atoms": "Ge6–O8", "group": "OH", "length_ang": 1.774, "bond_order": 0.78, "charge": -0.88, "hydrogen_bonds_accepted": 0, "angle_from_the_leaving_atom": 108}, {"atoms": "Ge6–O9", "group": "OH", "length_ang": 1.766, "bond_order": 0.79, "charge": -0.86, "hydrogen_bonds_accepted": 0, "angle_from_the_leaving_atom": 111}], "highest_filled_eV": -11.468, "lowest_empty_eV": 0.37}, "etchant_with_its_waters": {"molecules": "H₃PO₄ + 3 H₂O", "highest_filled_eV": -11.023, "imaginary_modes_counted_as_real_per_cm": ["14i"]}}, "mechanism": "associative: the centre takes a new group, and the bond breaks afterwards", "lowest_path_found": [{"point": "the reactants' complex", "molecules": "GeSiH₆O₇ + H₃PO₄ + 3 H₂O", "free_energy_at_25_C_kJ_per_mol": {"ωB97M-V": 0.7, "PBE0-D3(BJ)": -8.5, "r²SCAN-D4": -10.5, "LC-ωPBE-D3(BJ)": -0.1, "ωB97M-V in C-PCM": -2.1}, "energy_without_thermal_terms_by_ωB97M-V_kJ_per_mol": -76.0, "centre": "Ge6", "centre's_charge": 1.8, "centre's_neighbours": [{"atoms": "Ge6–O5", "group": "O(Si), which leaves", "length_ang": 1.772, "bond_order": 0.72, "charge": -0.98, "hydrogen_bonds_accepted": 0}, {"atoms": "Ge6–O7", "group": "OH", "length_ang": 1.764, "bond_order": 0.8, "charge": -0.88, "hydrogen_bonds_accepted": 0, "angle_from_the_leaving_atom": 112}, {"atoms": "Ge6–O8", "group": "OH", "length_ang": 1.785, "bond_order": 0.73, "charge": -0.83, "hydrogen_bonds_accepted": 1, "angle_from_the_leaving_atom": 109}, {"atoms": "Ge6–O9", "group": "OH", "length_ang": 1.762, "bond_order": 0.81, "charge": -0.85, "hydrogen_bonds_accepted": 0, "angle_from_the_leaving_atom": 104}]}, {"point": "saddle 1", "what": "Between the two ends of its descents, Ge6–O14 forms.", "unstable_mode_per_cm": "91i", "that_mode_mostly_changes": ["Ge6–O14"], "free_energy_at_25_C_kJ_per_mol": {"ωB97M-V": 33.5, "PBE0-D3(BJ)": 28.9, "r²SCAN-D4": 19.6, "LC-ωPBE-D3(BJ)": 36.3, "ωB97M-V in C-PCM": 36.2}, "energy_without_thermal_terms_by_ωB97M-V_kJ_per_mol": -56.2, "centre": "Ge6", "centre's_charge": 1.75, "centre's_neighbours": [{"atoms": "Ge6–O5", "group": "O(Si), which leaves", "length_ang": 1.775, "bond_order": 0.71, "charge": -0.98, "hydrogen_bonds_accepted": 0}, {"atoms": "Ge6–O7", "group": "OH", "length_ang": 1.776, "bond_order": 0.79, "charge": -0.86, "hydrogen_bonds_accepted": 0, "angle_from_the_leaving_atom": 120}, {"atoms": "Ge6–O8", "group": "OH", "length_ang": 1.791, "bond_order": 0.73, "charge": -0.83, "hydrogen_bonds_accepted": 1, "angle_from_the_leaving_atom": 116}, {"atoms": "Ge6–O9", "group": "OH", "length_ang": 1.814, "bond_order": 0.68, "charge": -0.85, "hydrogen_bonds_accepted": 1, "angle_from_the_leaving_atom": 94}, {"atoms": "Ge6–O14", "group": "O(P)", "length_ang": 2.381, "bond_order": 0.21, "charge": -1.02, "hydrogen_bonds_accepted": 1, "angle_from_the_leaving_atom": 83}]}, {"point": "intermediate 1", "what": "an adduct", "molecules": "GeSiH₉PO₁₁ + 3 H₂O", "free_energy_at_25_C_kJ_per_mol": {"ωB97M-V": 15.4, "PBE0-D3(BJ)": 14.6, "r²SCAN-D4": 5.2, "LC-ωPBE-D3(BJ)": 18.6, "ωB97M-V in C-PCM": 9.2}, "energy_without_thermal_terms_by_ωB97M-V_kJ_per_mol": -62.5, "centre": "Ge6", "centre's_charge": 1.75, "centre's_neighbours": [{"atoms": "Ge6–O5", "group": "O(Si), which leaves", "length_ang": 1.789, "bond_order": 0.68, "charge": -0.99, "hydrogen_bonds_accepted": 0}, {"atoms": "Ge6–O7", "group": "OH", "length_ang": 1.809, "bond_order": 0.71, "charge": -0.84, "hydrogen_bonds_accepted": 1, "angle_from_the_leaving_atom": 116}, {"atoms": "Ge6–O8", "group": "OH", "length_ang": 1.808, "bond_order": 0.7, "charge": -0.84, "hydrogen_bonds_accepted": 1, "angle_from_the_leaving_atom": 116}, {"atoms": "Ge6–O9", "group": "OH", "length_ang": 1.829, "bond_order": 0.67, "charge": -0.92, "hydrogen_bonds_accepted": 0, "angle_from_the_leaving_atom": 98}, {"atoms": "Ge6–O14", "group": "O(P)", "length_ang": 2.052, "bond_order": 0.36, "charge": -0.96, "hydrogen_bonds_accepted": 0, "angle_from_the_leaving_atom": 86}]}, {"point": "saddle 2", "what": "Between the two ends of its descents, H24 moves from O17 to O5.", "unstable_mode_per_cm": "534i", "that_mode_mostly_changes": ["O17–H24", "O5–H24"], "free_energy_at_25_C_kJ_per_mol": {"ωB97M-V": 40.9, "PBE0-D3(BJ)": 33.0, "r²SCAN-D4": 21.5, "LC-ωPBE-D3(BJ)": 40.1, "ωB97M-V in C-PCM": 35.7}, "energy_without_thermal_terms_by_ωB97M-V_kJ_per_mol": -30.1, "centre": "Ge6", "centre's_charge": 1.75, "centre's_neighbours": [{"atoms": "Ge6–O5", "group": "OH(Si), which leaves", "length_ang": 2.012, "bond_order": 0.41, "charge": -0.9, "hydrogen_bonds_accepted": 0}, {"atoms": "Ge6–O7", "group": "OH", "length_ang": 1.797, "bond_order": 0.73, "charge": -0.84, "hydrogen_bonds_accepted": 1, "angle_from_the_leaving_atom": 86}, {"atoms": "Ge6–O8", "group": "OH", "length_ang": 1.86, "bond_order": 0.62, "charge": -0.85, "hydrogen_bonds_accepted": 1, "angle_from_the_leaving_atom": 178}, {"atoms": "Ge6–O9", "group": "OH", "length_ang": 1.791, "bond_order": 0.76, "charge": -0.87, "hydrogen_bonds_accepted": 0, "angle_from_the_leaving_atom": 84}, {"atoms": "Ge6–O14", "group": "O(P)", "length_ang": 1.824, "bond_order": 0.61, "charge": -0.94, "hydrogen_bonds_accepted": 0, "angle_from_the_leaving_atom": 88}], "other_changing_bonds": [{"atoms": "O5–H24", "length_ang": 1.194, "bond_order": 0.42}, {"atoms": "O17–H24", "length_ang": 1.221, "bond_order": 0.4}]}, {"point": "intermediate 2", "what": "an adduct", "molecules": "GeSiH₉PO₁₁ + 3 H₂O", "free_energy_at_25_C_kJ_per_mol": {"ωB97M-V": 36.1, "PBE0-D3(BJ)": 34.1, "r²SCAN-D4": 24.4, "LC-ωPBE-D3(BJ)": 38.9, "ωB97M-V in C-PCM": 29.3}, "energy_without_thermal_terms_by_ωB97M-V_kJ_per_mol": -46.5, "centre": "Ge6", "centre's_charge": 1.76, "centre's_neighbours": [{"atoms": "Ge6–O5", "group": "OH(Si), which leaves", "length_ang": 2.144, "bond_order": 0.3, "charge": -0.85, "hydrogen_bonds_accepted": 0}, {"atoms": "Ge6–O7", "group": "OH", "length_ang": 1.78, "bond_order": 0.78, "charge": -0.85, "hydrogen_bonds_accepted": 0, "angle_from_the_leaving_atom": 81}, {"atoms": "Ge6–O8", "group": "OH", "length_ang": 1.832, "bond_order": 0.67, "charge": -0.85, "hydrogen_bonds_accepted": 1, "angle_from_the_leaving_atom": 177}, {"atoms": "Ge6–O9", "group": "OH", "length_ang": 1.791, "bond_order": 0.74, "charge": -0.84, "hydrogen_bonds_accepted": 1, "angle_from_the_leaving_atom": 82}, {"atoms": "Ge6–O14", "group": "O(P)", "length_ang": 1.805, "bond_order": 0.62, "charge": -0.94, "hydrogen_bonds_accepted": 0, "angle_from_the_leaving_atom": 85}]}, {"point": "saddle 3", "what": "Between the two ends of its descents, Ge6–O5 breaks.", "unstable_mode_per_cm": "75i", "that_mode_mostly_changes": ["O5–Ge6"], "free_energy_at_25_C_kJ_per_mol": {"ωB97M-V": 37.7, "PBE0-D3(BJ)": 37.1, "r²SCAN-D4": 29.4, "LC-ωPBE-D3(BJ)": 41.8, "ωB97M-V in C-PCM": 33.9}, "energy_without_thermal_terms_by_ωB97M-V_kJ_per_mol": -44.2, "centre": "Ge6", "centre's_charge": 1.78, "centre's_neighbours": [{"atoms": "Ge6–O5", "group": "OH(Si), which leaves", "length_ang": 2.437, "bond_order": 0.17, "charge": -0.88, "hydrogen_bonds_accepted": 0}, {"atoms": "Ge6–O7", "group": "OH", "length_ang": 1.768, "bond_order": 0.8, "charge": -0.84, "hydrogen_bonds_accepted": 0, "angle_from_the_leaving_atom": 76}, {"atoms": "Ge6–O8", "group": "OH", "length_ang": 1.806, "bond_order": 0.71, "charge": -0.84, "hydrogen_bonds_accepted": 1, "angle_from_the_leaving_atom": 177}, {"atoms": "Ge6–O9", "group": "OH", "length_ang": 1.781, "bond_order": 0.76, "charge": -0.83, "hydrogen_bonds_accepted": 1, "angle_from_the_leaving_atom": 77}, {"atoms": "Ge6–O14", "group": "O(P)", "length_ang": 1.786, "bond_order": 0.65, "charge": -0.93, "hydrogen_bonds_accepted": 0, "angle_from_the_leaving_atom": 81}]}, {"point": "the products' complex", "molecules": "GeH₅PO₇ + SiH₄O₄ + 3 H₂O", "free_energy_at_25_C_kJ_per_mol": {"ωB97M-V": 12.4, "PBE0-D3(BJ)": 3.4, "r²SCAN-D4": 2.0, "LC-ωPBE-D3(BJ)": 12.4, "ωB97M-V in C-PCM": 15.9}, "energy_without_thermal_terms_by_ωB97M-V_kJ_per_mol": -63.8, "centre": "Ge6", "centre's_charge": 1.81, "centre's_neighbours": [{"atoms": "Ge6–O5", "group": "OH(Si), which leaves", "length_ang": 4.115, "bond_order": 0, "charge": -0.94, "hydrogen_bonds_accepted": 0}, {"atoms": "Ge6–O7", "group": "OH", "length_ang": 1.773, "bond_order": 0.77, "charge": -0.82, "hydrogen_bonds_accepted": 1}, {"atoms": "Ge6–O8", "group": "OH", "length_ang": 1.746, "bond_order": 0.86, "charge": -0.87, "hydrogen_bonds_accepted": 0}, {"atoms": "Ge6–O9", "group": "OH", "length_ang": 1.771, "bond_order": 0.78, "charge": -0.83, "hydrogen_bonds_accepted": 1}, {"atoms": "Ge6–O14", "group": "O(P)", "length_ang": 1.788, "bond_order": 0.66, "charge": -0.94, "hydrogen_bonds_accepted": 0}]}], "barrier": {"at_25_C_kJ_per_mol": {"ωB97M-V": 40.9, "PBE0-D3(BJ)": 45.5, "r²SCAN-D4": 40.0, "LC-ωPBE-D3(BJ)": 41.9, "ωB97M-V in C-PCM": 38.3}, "range_over_the_methods_kJ_per_mol": 7.2, "that_range_as_percent_of_ωB97M-V's_barrier": 18, "by_ωB97M-V_it_runs": "from the separate reactants to saddle 2", "its_parts_by_ωB97M-V_kJ_per_mol": {"energy_in_a_vacuum": -140.3, "the_continuum": 110.3, "zero_point_energy": 4.0, "thermal_enthalpy": -7.1, "minus_T_times_entropy": 74.1}, "the_same_rise_by_the_structures'_B3LYP-D4_kJ_per_mol": 23.1}, "rates": [{"celsius": 25, "barrier_by_ωB97M-V_kJ_per_mol": 40.9, "log10_of_the_rate_per_second_with_1_mol_per_L_of_etchant": {"ωB97M-V": 5.6, "PBE0-D3(BJ)": 4.8, "r²SCAN-D4": 5.8, "LC-ωPBE-D3(BJ)": 5.4, "ωB97M-V in C-PCM": 6.1}, "log10_of_the_dilute_rate_constant_from_the_separate_reactants_by_ωB97M-V_L_per_mol_s": 5.6}, {"celsius": 80, "barrier_by_ωB97M-V_kJ_per_mol": 54.6, "log10_of_the_rate_per_second_with_1_mol_per_L_of_etchant": {"ωB97M-V": 4.8, "PBE0-D3(BJ)": 5.4, "r²SCAN-D4": 6.5, "LC-ωPBE-D3(BJ)": 4.7, "ωB97M-V in C-PCM": 5.4}}, {"celsius": 160, "barrier_by_ωB97M-V_kJ_per_mol": 74.4, "log10_of_the_rate_per_second_with_1_mol_per_L_of_etchant": {"ωB97M-V": 4.0, "PBE0-D3(BJ)": 4.5, "r²SCAN-D4": 5.4, "LC-ωPBE-D3(BJ)": 3.9, "ωB97M-V in C-PCM": 4.4}}], "another_path": {"mechanism": "associative: the centre takes a new group, and the bond breaks afterwards", "points": ["the reactants' complex", "saddle 1", "intermediate 1", {"point": "saddle 4", "what": "Between the two ends of its descents, Ge6–O5 breaks and H24 moves from O17 to O5.", "unstable_mode_per_cm": "548i", "that_mode_mostly_changes": ["O17–H24", "O5–H24"], "free_energy_at_25_C_kJ_per_mol": {"ωB97M-V": 41.4, "PBE0-D3(BJ)": 32.9, "r²SCAN-D4": 21.7, "LC-ωPBE-D3(BJ)": 39.9, "ωB97M-V in C-PCM": 38.3}, "energy_without_thermal_terms_by_ωB97M-V_kJ_per_mol": -29.5, "centre": "Ge6", "centre's_charge": 1.75, "centre's_neighbours": [{"atoms": "Ge6–O5", "group": "OH(Si), which leaves", "length_ang": 2.037, "bond_order": 0.39, "charge": -0.91, "hydrogen_bonds_accepted": 0}, {"atoms": "Ge6–O7", "group": "OH", "length_ang": 1.797, "bond_order": 0.73, "charge": -0.84, "hydrogen_bonds_accepted": 1, "angle_from_the_leaving_atom": 85}, {"atoms": "Ge6–O8", "group": "OH", "length_ang": 1.788, "bond_order": 0.76, "charge": -0.86, "hydrogen_bonds_accepted": 0, "angle_from_the_leaving_atom": 87}, {"atoms": "Ge6–O9", "group": "OH", "length_ang": 1.85, "bond_order": 0.63, "charge": -0.85, "hydrogen_bonds_accepted": 1, "angle_from_the_leaving_atom": 178}, {"atoms": "Ge6–O14", "group": "O(P)", "length_ang": 1.823, "bond_order": 0.61, "charge": -0.94, "hydrogen_bonds_accepted": 0, "angle_from_the_leaving_atom": 87}], "other_changing_bonds": [{"atoms": "O5–H24", "length_ang": 1.201, "bond_order": 0.42}, {"atoms": "O17–H24", "length_ang": 1.212, "bond_order": 0.41}]}, "the products' complex"], "barrier_at_25_C_kJ_per_mol": {"ωB97M-V": 41.4, "PBE0-D3(BJ)": 41.4, "r²SCAN-D4": 32.3, "LC-ωPBE-D3(BJ)": 40.1, "ωB97M-V in C-PCM": 40.4}}, "other_minima": [{"point": "intermediate 3", "what": "an adduct", "molecules": "GeSiH₉PO₁₁ + 3 H₂O", "free_energy_at_25_C_kJ_per_mol": {"ωB97M-V": 10.4, "PBE0-D3(BJ)": 9.3, "r²SCAN-D4": 1.8, "LC-ωPBE-D3(BJ)": 14.9, "ωB97M-V in C-PCM": 5.3}, "energy_without_thermal_terms_by_ωB97M-V_kJ_per_mol": -75.8, "centre": "Ge6", "centre's_charge": 1.75, "centre's_neighbours": [{"atoms": "Ge6–O5", "group": "O(Si), which leaves", "length_ang": 1.774, "bond_order": 0.7, "charge": -0.98, "hydrogen_bonds_accepted": 0}, {"atoms": "Ge6–O7", "group": "OH₂", "length_ang": 2.05, "bond_order": 0.37, "charge": -0.69, "hydrogen_bonds_accepted": 0, "angle_from_the_leaving_atom": 87}, {"atoms": "Ge6–O8", "group": "OH", "length_ang": 1.777, "bond_order": 0.78, "charge": -0.88, "hydrogen_bonds_accepted": 0, "angle_from_the_leaving_atom": 120}, {"atoms": "Ge6–O9", "group": "OH", "length_ang": 1.778, "bond_order": 0.77, "charge": -0.86, "hydrogen_bonds_accepted": 0, "angle_from_the_leaving_atom": 115}, {"atoms": "Ge6–O10", "group": "O(P)", "length_ang": 1.926, "bond_order": 0.5, "charge": -0.96, "hydrogen_bonds_accepted": 0, "angle_from_the_leaving_atom": 93}]}], "net_reaction": {"about": "That bond's reaction with the neutral reagent, between separate molecules in the continuum with no explicit water, each at 1 mol/L but for water, which is pure. Against eight measured equilibria, ωB97M-V's net reactions are 28 kJ/mol (109%) too favourable for the four in which HF replaces a borate's OH, and 6 (47%) off on average for the rest.", "smiles": "O=P(O)(O)O + O[Si](O)(O)[O][Ge]([OH])([OH])[OH] >> O=P(O)(O)[O][Ge]([OH])([OH])[OH] + O[Si](O)(O)O", "free_energy_at_25_C_kJ_per_mol": {"ωB97M-V": 1.6, "PBE0-D3(BJ)": 1.4, "r²SCAN-D4": 2.1, "LC-ωPBE-D3(BJ)": 1.9, "CCSD(T)": 2.0, "ωB97M-V in C-PCM": 7.5}, "energy_without_thermal_terms_by_ωB97M-V_kJ_per_mol": 1.8}, "other_saddles_or_held_points": {"about": "These are the structures' own B3LYP-D4 energies, with no thermal terms, above the reactants' complex. None is on the paths above.", "list": [{"between": ["intermediate 3", "intermediate 1"], "is_a_saddle": true, "energy_kJ_per_mol": 28.2, "changing_bonds_ang": ["O–H 1.53", "O–H 1.26", "O–H 1.16", "O–H 1.03"]}, {"between": ["intermediate 3", "an adduct"], "is_a_saddle": true, "energy_kJ_per_mol": 41.3, "changing_bonds_ang": ["O–H 1.12", "O–H 1.32"]}, {"between": ["intermediate 2", "an adduct"], "is_a_saddle": true, "energy_kJ_per_mol": 46.6, "changing_bonds_ang": ["O–H 1.22", "O–H 1.21"]}, {"between": ["the products' complex", "intermediate 3"], "is_a_saddle": true, "energy_kJ_per_mol": 51.0, "changing_bonds_ang": ["O–Ge 2.05", "O–H 1.20", "O–H 1.42", "O–H 1.50", "O–H 1.22", "O–H 1.04", "O–H 1.07"]}]}, "starts_in_the_search": 9864, "series": ["Ge(OH)₃ bound to a bridge or a halogen, in which what changes is the group that leaves", "M(OH)₃–OSi(OH)₃, in which what changes is the element M", "Ge(OH)₃–OSi(OH)₃ with each etchant"], "structures_ang": {"the separate cluster": ["O -1.145 -2.128 1.413", "Si -1.057 -1.070 0.176", "O -1.790 -1.889 -1.027", "O -1.764 0.378 0.505", "O 0.479 -0.674 -0.190", "Ge 1.446 0.813 -0.302", "O 2.186 0.956 -1.899", "O 0.400 2.188 0.100", "O 2.875 0.705 0.730", "H -0.761 -1.883 2.269", "H -1.854 -1.479 -1.903", "H -2.700 0.430 0.749", "H 1.532 1.091 -2.604", "H -0.502 1.864 0.307", "H 2.654 0.698 1.676"], "the reactants' complex": ["O -2.568 2.732 2.120", "Si -1.570 1.746 1.294", "O 0.028 2.064 1.557", "O -1.827 1.917 -0.304", "O -1.908 0.246 1.845", "Ge -1.300 -1.388 1.527", "O -1.536 -1.868 -0.154", "O 0.458 -1.424 1.833", "O -2.244 -2.408 2.610", "O 1.710 1.670 -0.431", "P 1.393 0.309 -1.148", "O 1.944 -0.873 -0.268", "O 2.313 0.366 -2.392", "O -0.076 0.144 -1.425", "O -0.828 -1.114 -3.781", "O 1.195 0.601 3.502", "O 1.823 -1.250 -4.273", "H -2.533 3.686 1.957", "H 0.464 1.629 2.336", "H -1.253 1.350 -0.875", "H -1.027 -1.257 -0.739", "H 0.744 -0.772 2.525", "H -1.997 -3.346 2.551", "H 1.099 1.882 0.340", "H 1.382 -1.109 0.537", "H 2.143 -0.330 -3.149", "H -0.660 -0.613 -2.950", "H -1.303 -0.498 -4.359", "H 0.809 0.631 4.393", "H 2.149 0.726 3.628", "H 2.143 -2.150 -4.097", "H 0.831 -1.299 -4.211"], "saddle 1": ["O -2.499 2.652 0.560", "Si -1.413 1.783 -0.294", "O 0.059 2.433 0.025", "O -1.746 1.968 -1.887", "O -1.471 0.223 0.164", "Ge -0.983 -1.367 -0.455", "O -1.673 -1.964 -1.979", "O 0.631 -1.944 0.064", "O -2.004 -2.287 0.728", "O 1.728 1.971 -2.056", "P 1.653 0.385 -2.048", "O 2.446 -0.216 -0.913", "O 2.354 0.127 -3.456", "O 0.206 -0.070 -2.059", "O 0.990 -1.232 2.525", "O 1.835 0.987 1.478", "O -1.449 -1.325 3.218", "H -3.438 2.419 0.503", "H 0.644 1.988 0.692", "H -1.205 1.373 -2.442", "H -1.201 -1.545 -2.719", "H 0.885 -1.661 1.606", "H -1.905 -3.249 0.654", "H 1.165 2.352 -1.332", "H 1.376 -1.412 -0.327", "H 2.576 -0.804 -3.628", "H 0.019 -1.182 2.891", "H 1.310 -0.298 2.286", "H 2.568 1.471 1.889", "H 2.198 0.580 0.647", "H -1.882 -0.462 3.311", "H -1.773 -1.692 2.354"], "intermediate 1": ["O -2.803 1.866 -2.468", "Si -1.910 1.149 -1.290", "O -1.760 2.124 0.000", "O -2.836 -0.123 -0.801", "O -0.484 0.721 -1.940", "Ge 1.025 -0.097 -1.435", "O 1.050 -1.897 -1.604", "O 2.162 0.883 -0.428", "O 2.000 0.203 -2.952", "O -0.702 -1.700 2.408", "P 0.341 -0.711 1.812", "O 1.741 -1.312 2.108", "O 0.231 0.602 2.653", "O 0.078 -0.454 0.351", "O 2.826 -2.793 0.340", "O 0.714 2.581 1.063", "O -3.092 -1.155 1.718", "H -2.398 2.581 -2.980", "H -0.868 2.332 0.368", "H -3.199 -0.719 -1.474", "H 0.348 -2.284 -1.055", "H 2.880 1.222 -0.987", "H 1.678 -0.330 -3.695", "H 1.369 2.124 0.473", "H 2.178 -1.923 1.396", "H -3.025 -0.752 0.817", "H 3.747 -2.527 0.185", "H 2.338 -2.543 -0.480", "H 1.092 3.435 1.321", "H 0.448 1.448 2.134", "H -3.482 -0.468 2.281", "H -1.685 -1.484 2.163"], "saddle 2": ["O -1.894 -3.186 -1.333", "Si -1.989 -1.919 -0.310", "O -3.528 -1.394 -0.227", "O -1.403 -2.446 1.134", "O -0.982 -0.711 -0.776", "Ge -0.836 1.209 -0.192", "O -2.502 0.997 0.447", "O -0.644 2.966 0.386", "O -0.451 1.511 -1.915", "O 2.499 0.214 -0.468", "P 2.009 0.462 0.924", "O 2.325 -0.693 1.930", "O 2.693 1.683 1.618", "O 0.461 0.677 0.975", "O 1.313 -2.964 1.302", "O 1.815 3.916 0.746", "O 1.044 -1.344 -1.921", "H -2.284 -3.113 -2.217", "H -3.561 -0.457 0.068", "H -1.907 -3.104 1.638", "H -2.791 1.791 0.925", "H -1.261 3.568 -0.060", "H -0.198 2.441 -2.030", "H -0.010 -1.037 -1.386", "H 1.943 -1.608 1.667", "H 2.399 2.604 1.259", "H 1.580 -3.226 0.407", "H 0.339 -2.822 1.249", "H 2.204 4.155 -0.110", "H 0.878 3.632 0.547", "H 1.707 -0.752 -1.430", "H 1.032 -1.050 -2.847"], "intermediate 2": ["O -1.749 -1.611 1.404", "Si -1.525 -2.072 -0.147", "O -0.187 -2.970 -0.329", "O -2.831 -2.932 -0.597", "O -1.364 -0.669 -1.039", "Ge -0.976 1.298 -0.281", "O -1.043 1.673 -2.019", "O -0.541 2.945 0.393", "O -2.433 0.937 0.696", "O 1.848 -1.220 -0.768", "P 1.881 -0.068 0.184", "O 2.415 -0.464 1.605", "O 2.816 1.061 -0.341", "O 0.478 0.544 0.480", "O 0.604 -1.711 2.979", "O 2.123 3.408 0.361", "O 0.266 -1.049 -2.993", "H -2.129 -0.708 1.496", "H 0.656 -2.463 -0.448", "H -2.836 -3.382 -1.456", "H -0.787 2.599 -2.166", "H -1.118 3.652 0.065", "H -2.599 1.661 1.323", "H 0.398 -0.251 -3.527", "H 1.739 -0.991 2.162", "H 2.586 2.019 -0.022", "H 0.800 -2.652 3.110", "H -0.236 -1.692 2.467", "H 2.407 3.637 1.260", "H 1.133 3.320 0.407", "H -0.817 -0.778 -1.900", "H 1.021 -1.069 -2.358"], "saddle 3": ["O -1.857 -1.616 1.162", "Si -1.436 -2.126 -0.338", "O -0.024 -2.934 -0.332", "O -2.618 -3.143 -0.824", "O -1.318 -0.772 -1.275", "Ge -0.959 1.453 -0.349", "O -0.891 1.707 -2.098", "O -0.610 3.071 0.373", "O -2.490 0.950 0.409", "O 1.960 -1.082 -0.633", "P 1.834 0.053 0.328", "O 2.215 -0.332 1.799", "O 2.763 1.232 -0.083", "O 0.369 0.584 0.470", "O 0.280 -1.563 2.997", "O 2.044 3.515 0.793", "O 0.643 -0.950 -3.051", "H -2.230 -0.705 1.176", "H 0.789 -2.376 -0.403", "H -2.497 -3.645 -1.645", "H -0.612 2.619 -2.287", "H -1.136 3.788 -0.017", "H -2.788 1.629 1.039", "H 1.280 -0.998 -2.301", "H 1.485 -0.852 2.293", "H 2.522 2.156 0.312", "H 0.481 -2.487 3.216", "H -0.487 -1.605 2.381", "H 2.197 3.623 1.745", "H 1.061 3.448 0.687", "H -0.682 -0.835 -2.049", "H 0.712 -1.807 -3.498"], "the products' complex": ["O -1.882 -1.554 0.538", "Si -1.512 -2.421 -0.815", "O 0.016 -2.984 -0.689", "O -2.524 -3.699 -0.940", "O -1.749 -1.533 -2.158", "Ge -0.643 1.919 -0.211", "O -2.213 1.174 0.143", "O -0.221 2.188 -1.883", "O -0.391 3.474 0.598", "O 1.846 -0.952 -0.674", "P 1.789 0.002 0.473", "O 1.985 -0.683 1.865", "O 2.894 1.093 0.346", "O 0.398 0.715 0.602", "O -0.128 -1.920 2.641", "O 2.356 3.391 1.355", "O 0.485 -0.187 -2.897", "H -2.097 -0.600 0.422", "H 0.738 -2.310 -0.644", "H -2.764 -4.187 -0.138", "H -2.949 1.524 -0.389", "H 0.029 1.342 -2.350", "H -0.933 3.576 1.399", "H -0.969 -1.045 -2.526", "H 1.159 -1.192 2.208", "H 2.702 1.995 0.799", "H -0.503 -1.532 3.448", "H -0.805 -1.768 1.936", "H 1.402 3.537 1.170", "H 2.438 3.424 2.321", "H 0.929 -0.301 -3.751", "H 1.119 -0.487 -2.199"], "saddle 4": ["O -2.006 -3.028 -1.506", "Si -2.009 -1.847 -0.379", "O -3.553 -1.339 -0.313", "O -1.438 -2.402 1.065", "O -0.987 -0.633 -0.791", "Ge -0.861 1.281 -0.106", "O -2.478 0.968 0.613", "O -0.585 1.780 -1.800", "O -0.676 3.003 0.545", "O 2.488 0.323 -0.560", "P 2.044 0.515 0.857", "O 2.404 -0.670 1.810", "O 2.743 1.719 1.568", "O 0.497 0.710 0.968", "O 1.288 -2.907 1.233", "O 1.794 3.966 0.819", "O 1.017 -1.218 -1.998", "H -1.269 -3.657 -1.531", "H -3.603 -0.433 0.059", "H -1.937 -3.086 1.537", "H -2.772 1.729 1.139", "H -0.709 1.044 -2.419", "H -1.267 3.621 0.088", "H -0.018 -0.943 -1.429", "H 1.976 -1.569 1.563", "H 2.423 2.647 1.254", "H 1.536 -3.201 0.343", "H 0.315 -2.753 1.192", "H 2.133 4.241 -0.047", "H 0.852 3.673 0.659", "H 1.686 -0.624 -1.514", "H 0.972 -0.911 -2.919"], "intermediate 3": ["O 2.059 0.163 0.712", "Si 0.972 0.826 1.750", "O 1.730 1.961 2.653", "O 0.411 -0.249 2.831", "O -0.220 1.544 0.903", "Ge -0.917 1.518 -0.728", "O 0.293 3.115 -1.160", "O -0.077 0.668 -2.044", "O -2.249 2.662 -1.009", "O -2.131 0.089 -0.285", "P -2.217 -1.396 -0.669", "O -1.097 -1.851 -1.553", "O -3.644 -1.512 -1.354", "O -2.367 -2.263 0.631", "O 1.330 -2.197 -0.370", "O 2.741 2.206 -1.068", "O -0.104 -2.725 1.842", "H 3.383 2.775 -0.615", "H 1.856 2.842 2.272", "H 0.212 -1.174 2.542", "H 0.114 3.517 -2.027", "H -0.346 -0.278 -2.066", "H -3.103 2.207 -0.931", "H 1.836 -0.694 0.260", "H 0.504 -2.113 -0.909", "H -3.880 -2.407 -1.656", "H 1.949 -2.734 -0.887", "H 0.015 -3.539 2.356", "H 2.630 1.421 -0.482", "H 1.271 2.845 -1.159", "H -1.508 -2.480 1.122", "H 0.549 -2.749 1.097"]}, "run_times": ["search by a learned potential (OrbMol-v2) plus a model of solvation (32 atoms): 1,832 s on 32 vCPUs (Intel Xeon).", "convergence of saddles, with the descents to their ends, by B3LYP-D4 in C-PCM water, in PySCF, 8 runs (32 atoms): 581 to 2,386 s each on 16 vCPUs (AMD EPYC).", "relaxation of the lowest candidates by B3LYP-D4 in C-PCM water, in PySCF, 5 runs (32 atoms): 728 to 891 s each on 16 vCPUs (AMD EPYC, Intel Xeon).", "vibrations by B3LYP-D4 in C-PCM water, in PySCF, 9 runs (32 atoms): 1,078 to 1,626 s each on 32 vCPUs (AMD EPYC).", "search by a learned potential (OrbMol-v2) plus a model of solvation, 3 runs (14 to 17 atoms): 124 to 428 s each on 16 vCPUs (AMD EPYC, Intel Xeon).", "relaxation of the lowest candidates by B3LYP-D4 in C-PCM water, in PySCF, 2 runs (14 to 15 atoms): 247 to 271 s each on 8 vCPUs (AMD EPYC, Intel Xeon).", "vibrations by B3LYP-D4 in C-PCM water, in PySCF, 3 runs (14 to 17 atoms): 193 to 235 s each on 16 vCPUs (AMD EPYC, Intel Xeon).", "relaxation of the lowest candidates by B3LYP-D4 in C-PCM water, in PySCF, 3 runs (8 to 17 atoms): 57 to 276 s each on 4 vCPUs (AMD EPYC).", "search by a learned potential (OrbMol-v2) plus a model of solvation, 2 runs (8 to 9 atoms): 161 to 208 s each on 4 vCPUs (AMD EPYC).", "vibrations by B3LYP-D4 in C-PCM water, in PySCF, 2 runs (8 to 9 atoms): 62 to 79 s each on 4 vCPUs (AMD EPYC).", "def2-TZVPD single points in PySCF, in four functionals in SMD water, and in ωB97M-V also in C-PCM and a vacuum, 9 runs (32 atoms): 1,099 to 1,538 s each on 8 vCPUs (AMD EPYC).", "def2-TZVPD single points in PySCF, in four functionals in SMD water, and in ωB97M-V also in C-PCM and a vacuum, 5 runs (8 to 17 atoms): 118 to 352 s each on 4 vCPUs (AMD EPYC, Intel Xeon)."]}